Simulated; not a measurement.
{"formula": "NaPO3NH3", "space_group": "P6_3", "property": "Seebeck coefficient against doping and temperature", "of": {"carriers": "holes"}, "method": {"name": "Boltzmann equation at a constant relaxation time, on r²SCAN's bands with spin–orbit coupling", "program": "The DFT code and BoltzTraP2 26.3.1", "known_error": "In our only tests with gaps over 1 eV in r²SCAN, on three oxides and TiCoSb, whose gaps reach 2.2 eV, it fell short of all 14 measured coefficients, typically by a third."}, "notes": ["BoltzTraP2 interpolated the bands from 51 k-points that symmetry leaves distinct, and misses further points near the edges by about 1 meV.", "Each mass is that of one parabolic band with as many holes and the same conductivity or Seebeck coefficient.", "The values without an axis are for grains of all orientations side by side.", "While one sign of carrier conducts, the coefficient depends on how the relaxation time changes with energy, and not on its length. The second set of values has scattering in proportion to the density of states, which in doped crystals missed measurements by more, nearly always falling short, and sometimes had the wrong sign.", "Doping only moves the Fermi level in the static crystal's bands, which is crude at 10²¹ per cm³. Phonon drag and polarons are left out, and whether the crystal can be so doped or so heated isn't calculated.", "The remaining notes are on the crystal's structure and ground state.", "The gap in r²SCAN is typically 20 to 30% too narrow, by our tests."], "caution": "Some of these results are doubtful; see the notes after them.", "structure": {"cell": {"a": 5.743, "c": 5.995}, "sites": [["Na", "2a", 0, 0, 0], ["P", "2b", "1/3", "2/3", 0.1901], ["O", "6c", 0.1495, 0.3739, 0.2485], ["N", "2b", "1/3", "2/3", 0.8923], ["H", "6c", 0.1549, 0.6473, 0.8314]], "relaxed_in": "r²SCAN", "starting_structure": "a calculated one from the Materials Project"}, "values": {"net_doping_per_cm3": [1e+18, 1e+19, 1e+20, 1e+21], "seebeck_coefficient_microvolt_per_K": {"300 K": [788, 590, 391, 195], "600 K": [835, 637, 438, 238], "900 K": [850, 652, 453, 252]}, "seebeck_coefficient_with_scattering_by_density_of_states_microvolt_per_K": {"300 K": [742, 543, 345, 150], "600 K": [806, 608, 409, 210], "900 K": [832, 634, 435, 235]}, "seebeck_coefficient_by_axis_microvolt_per_K": {"a": {"300 K": [793, 594, 396, 199], "600 K": [836, 638, 439, 239], "900 K": [850, 652, 453, 252]}, "c": {"300 K": [773, 574, 376, 182], "600 K": [832, 633, 435, 236], "900 K": [850, 652, 453, 253]}}, "conductivity_over_relaxation_time_1e18_per_ohm_m_s": {"300 K": [0.0017, 0.017, 0.17, 1.6], "600 K": [0.00094, 0.0094, 0.094, 0.88], "900 K": [0.00062, 0.0062, 0.062, 0.58]}, "conductivity_over_relaxation_time_by_axis_1e18_per_ohm_m_s": {"a": {"300 K": [0.002, 0.02, 0.2, 1.9], "600 K": [0.0011, 0.011, 0.11, 1.0], "900 K": [0.00072, 0.0072, 0.072, 0.68]}, "c": {"300 K": [0.0013, 0.012, 0.12, 1.1], "600 K": [0.00063, 0.0063, 0.062, 0.58], "900 K": [0.00041, 0.0041, 0.041, 0.39]}}, "fermi_level_below_the_valence_band_top_eV": {"300 K": [-0.18, -0.12, -0.06, 0.0], "600 K": [-0.43, -0.31, -0.19, -0.07], "900 K": [-0.68, -0.5, -0.32, -0.14]}, "conductivity_mass_in_electron_masses": {"300 K": [16, 16, 16, 18], "600 K": [30, 30, 30, 32], "900 K": [46, 46, 46, 48]}, "seebeck_mass_in_electron_masses": {"300 K": [9.8, 9.8, 9.7, 9.2], "600 K": [7.0, 7.0, 7.0, 6.6], "900 K": [5.3, 5.3, 5.2, 5.0]}, "highest_power_factor_over_relaxation_time_1e10_W_per_m_K2_s": {"300 K": 6.1, "600 K": 5.0, "900 K": 3.7}, "doping_at_that_power_factor_per_cm3": {"300 K": 1e+21, "600 K": 1e+21, "900 K": 1e+21}, "seebeck_coefficient_at_that_power_factor_microvolt_per_K": {"300 K": 195, "600 K": 238, "900 K": 252}, "gap_of_these_bands_eV": 5.9}, "ground_state": {"method": "r²SCAN", "program": "dft", "energy_above_hull_meV_per_atom": 0, "magnetic_order": "none"}, "notes_on_the_results": {"notes": ["The holes are so heavy that they may hop rather than move in bands, which the calculation assumes.", "The bands have a gap of 5.90 eV, against a gap of 5.90 eV without spin–orbit coupling.", "Within 0.3 eV of their top, the valence bands have maxima at Γ (one valley) and at A (one valley, 0.07 eV lower). Valleys with a barrier of under 15 meV between them count as one.", "The highest power factor is sought among the dopings of 10¹⁷ to 10²¹ per cm³ that give the coefficient the carriers' own sign, and leave the Fermi level within 0.5 eV of the gap. At 300, 600 and 900 K it is still rising at one of those limits."]}, "run_times": {"this_property": ["r²SCAN+SOC single point with band energies, 2 runs (18 atoms, 4×4×4 k-mesh): 12 s (bands at 39 k-points) and 14 s (bands at 36 k-points) on 16 vCPUs (AMD EPYC).", "BoltzTraP2, band interpolation and Boltzmann transport (18 atoms, 14 bands, 51 irreducible k-points): 8 s on 4 vCPUs (AMD EPYC).", "BoltzTraP2, band interpolation and search for valleys (18 atoms, 14 bands, 51 irreducible k-points): 3 s on 4 vCPUs (AMD EPYC).", "Together these used 7.7 vCPU-minutes."]}}